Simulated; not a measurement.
{"formula": "RbTl2CdF5", "space_group": "Immm", "property": "relaxed structure and formation energy", "method": {"name": "r²SCAN", "program": "our DFT code", "known_error": "On oxides and halides in our tests, it missed measured formation enthalpies by 0.07 eV per atom and volumes by 1% on average. Its competing phases and elements may have used any of our builds. Put on one zero, their energies agreed within 0.13 meV per atom in nine of ten, but about one magnetic run in fifty ended in another state."}, "notes": ["A learned potential took the relaxation's first steps, and DFT finished it. No distortion of lower symmetry was looked for, except any that an order of spins or orbitals brings, so the crystal may be unstable against one.", "The values with spin–orbit coupling rest on a further run, with no atom moved. All the others leave it out. In our tests on six compounds, our DFT code and VASP differed by 0.01 eV per atom on average in the coupling's effect on the formation energy.", "The hull is built from a list of measured and predicted phases of these elements, in the same method. Most of those were relaxed by a learned potential and then loosely by DFT, which in a few left the potential's cell as it was.", "Without spin–orbit coupling, which lowers free atoms of Tl, Pb, Bi and Po, the cohesive energy is too high.", "A label such as F1 counts that element's sites, in the structure's order.", "The formation energy is relative to bcc Rb, hcp Tl, hcp Cd and F₂ molecules.", "Our list of phases has no other structure of this formula, so none was compared.", "Without spin–orbit coupling, the gap in r²SCAN of a halide of Tl or Pb is typically about 10% too narrow.", "With spin–orbit coupling a gap in r²SCAN is usually too narrow, so it needn't be nearer the real one than the gap without."], "values": {"formation_energy_eV_per_atom": -2.294, "energy_above_hull_meV_per_atom": 49, "cohesive_energy_eV_per_atom": 3.45, "band_gap_eV": 3.68, "gap_is_direct": false, "least_direct_gap_eV": 3.72, "density_g_per_cm3": 6.52, "volume_Å3_per_atom": 19.85, "magnetic_order": "none", "formation_energy_with_spin_orbit_eV_per_atom": -2.251, "band_gap_with_spin_orbit_eV": 3.57, "least_direct_gap_with_spin_orbit_eV": 3.57, "dimensions_of_bonding": 3, "is_polar": false, "nearest_neighbours_Å": {"Cd–F": 2.17, "Tl–F": 2.62, "Rb–F": 3.13}, "neighbours": {"Rb": "10 F (8 at 3.13 and 2 at 3.15 Å)", "Tl": "7 F (2 at 2.62, 1 at 2.84 and 4 at 2.95 Å)", "Cd": "6 F (2 at 2.17 and 4 at 2.23 Å) [CdF₆ octahedron]", "F1": "2 Cd at 2.17 Å (180° apart), 2 Tl at 2.84 Å and 2 Rb at 3.15 Å", "F2": "1 Cd at 2.23 Å, 3 Tl (1 at 2.62 and 2 at 2.95 Å) and 2 Rb at 3.13 Å"}, "shortest_distances_of_other_pairs_Å": {"Tl–Cd": 3.58, "Rb–Cd": 3.82, "Tl–Tl": 3.92}, "lowest_mixture_of_other_formulas": [{"formula": "RbCdF3", "space_group": "Pm-3m", "share_of_atoms": 0.556, "formation_energy_eV_per_atom": -2.712, "structure_is_from": "the Materials Project"}, {"formula": "TlF", "space_group": "Pbcm", "share_of_atoms": 0.444, "formation_energy_eV_per_atom": -1.882, "structure_is_from": "the Materials Project"}], "energy_above_that_mixture_meV_per_atom": 49}, "structure": {"cell": {"a": 4.347, "b": 6.292, "c": 13.065}, "sites": [["Rb", "2a", 0, 0, 0], ["Tl", "4j", 0.5, 0, 0.2824], ["Cd", "2c", 0.5, 0.5, 0], ["F", "2d", 0.5, 0, 0.5], ["F", "8l", 0, 0.2476, 0.3775]], "relaxed_in": "r²SCAN", "before_relaxation": {"source": "a calculated one from the Alexandria database", "space_group": "Immm", "cell": {"a": 4.444, "b": 6.472, "c": 13.213}, "sites": [["Rb", "2a", 0, 0, 0], ["Tl", "4j", 0.5, 0, 0.2821], ["Cd", "2c", 0.5, 0.5, 0], ["F", "2d", 0.5, 0, 0.5], ["F", "8l", 0, 0.2449, 0.3766]]}}, "notes_on_the_results": {"notes": ["Through its 7 F, Tl shares faces with 2 Cd, edges with 6 Tl, and corners with 1 Tl and 2 Cd. Through its 6 F, Cd shares faces with 4 Tl, and corners with 4 Tl and 2 Cd (Cd–F–Cd 180°). That count leaves out Rb.", "No moments survive from a start with parallel spins.", "The band gap is indirect, from the zone-boundary point k = (0.5, 0.5, 0) to the zone-boundary point k = (0, 0, 1). The least direct gap lies at the zone-boundary point k = (0.5, 0.5, 0). Here k is in the reciprocal axes of the conventional cell."]}, "run_times": {"relaxation_and_ground_state": ["The learned potential PET-MAD, first guess at the structure, which DFT may not use (9 atoms): 8 s on 4 vCPUs (Intel Xeon).", "Our DFT code, r²SCAN single point, 2 runs (9 atoms, 48 k-points): 5 s and 9 s (spin-polarised) on 4 vCPUs (Intel Xeon).", "Our DFT code, r²SCAN relaxation (9 atoms, 48 k-points, 6 steps): 13 s on 4 vCPUs (Intel Xeon).", "Our DFT code, r²SCAN relaxation (9 atoms, 192 k-points, 2 steps): 10 s on 16 vCPUs (Intel Xeon).", "Our DFT code, r²SCAN single point with band energies, 2 runs (9 atoms, 48 k-points): 10 s (bands at 27 k-points) and 12 s (bands at 78 k-points) on 4 vCPUs (Intel Xeon).", "Our DFT code, r²SCAN+SOC single point with band energies (9 atoms, 48 k-points, bands at 8 k-points): 13 s on 4 vCPUs (Intel Xeon).", "Our DFT code, r²SCAN+SOC single point with band energies (9 atoms, 48 k-points, with a search for the band edges over many further k-points): 6 s on 16 vCPUs (Intel Xeon).", "Together these used 8.9 vCPU-minutes."]}}